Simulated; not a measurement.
{"film": "porous organosilicate glass (SiCOH) with two methyl groups to three Si", "guest": "Ni", "charge": "+1", "method": "Plane-wave PAW DFT in our DFT code, at Γ, in fixed periodic cells with one added atom of the guest. Many starts were proposed by a learned potential, and r²SCAN found every structure here, with a cutoff of 330 eV, coarse grids and a held total spin. Energies are single points at those structures, with a free spin and the program's search for lower electronic states, in r²SCAN, r²SCAN+rVV10 and PBEsol at 570 eV, and in HSE06 and DD-PBE0 at 510 eV. (The cutoffs are smooth, and the program's warnings quote their upper ends, 10% higher.) Another method may prefer another site, spin or path than r²SCAN's. DD-PBE0 is PBE0 with 1/ε∞ of exact exchange, here 0.54. A full shell with a wide gap was tested for a magnetic state only in r²SCAN. There is no spin–orbit coupling, and no thermal or zero-point term. A cell's highest filled and lowest empty Kohn–Sham levels are given where they lie at the guest, shifted for its images, which can put them outside the gap.", "cells": "The film is modelled by 5 periodic cells, with no surface, which were chosen from 12 for a low energy and a wide gap. Each was built from chosen groups, with no dangling bond, by Wooten, Winer and Weaire's bond switching on our own rough springs, at a chosen 1.12 g/cm³ and around a pore about 1 nm wide, so its chemistry is assumed, and a deposited film has more defects. The learned potential PET-MAD-S 1.6 then relaxed each, with or without a brief anneal, and kept whichever of 50 or more local disturbances lowered it, and r²SCAN+rVV10 relaxed it to zero stress. This record uses 3 of them.", "check_against_measurements": "This film and charge haven't been checked. In the method's main check, which it missed, singly charged ions' barriers in SiO₂ and As₂Se₃ were about a quarter too low. Six looser comparisons were from 56% too low to 31% too high, and four disputed or doubtful measurements were missed by factors of 2 to 9.", "known_errors": "Cells' barriers scatter by a median 21% of their mean. A missed chain leaves a barrier too high, and a missed site too low. Searched twice as hard from another seed, 11 barriers under 2.8 eV moved by a mean of 7% (37% at worst). Higher ones are usually too high: 11 moved by a mean of 12% (39% at worst), mostly downwards. The RPA, at r²SCAN's structures, differed from 113 full shells' barriers by a mean of 4%, and VASP's r²SCAN from 14 barriers by 1%. In cells four times as large, 9 barriers at charge +1 moved by a mean of 1.4%, and 3 other saddles weren't found again. Real films have rarer and deeper traps, and other defects, than a few small cells do.", "film_alone": {"atoms_in_a_cell": {"Si": 27, "C": 18, "O": 45, "H": 54}, "density_g_per_cm3": 1.29, "r²SCAN_permittivity_at_Γ_as_a_median_of_three_cells": {"static": 2.59, "optical": 1.85}, "gap_at_Γ_eV": {"r²SCAN": 6.39, "r²SCAN+rVV10": 6.26, "PBEsol": 5.65, "HSE06": 7.02, "DD-PBE0": 10.24}}, "definitions": "A cell's barrier is the highest top on the lowest chain of hops found that takes the guest from its lowest site to a site at least 10 Å away, and counts from the lowest site. The search, in r²SCAN, pulled the guest from the low sites in many directions, ran elastic bands between some of them, converged the saddles that mattered, and relaxed to both sides of each. The other methods were run only at the first site and r²SCAN's one or two highest tops, so they can miss their own highest. It's that atom's own barrier, with no field and no other defect. The charge is the whole cell's, and the barrier has no correction for its images. The film's strain energy is that of its atoms as they stand, with the guest taken away, over the untouched film. Its lasting change compares the last site with the first, each emptied and relaxed. Two of the film's atoms count as bonded up to 0.33 Å over their covalent radii's sum, unless both are Si, Ge, B or P and they share two or more N, O or C neighbours. A bond is listed as broken or made only if their distance also changes by over 0.5 Å, and a metal's contacts with metals, Si or Ge aren't listed.", "this_charge's_mean_energy_over_the_stablest_at_mid-gap_eV": {"r²SCAN": 0.0, "HSE06": 0.0}, "mean_barrier_eV": {"r²SCAN": 1.03, "r²SCAN+rVV10": 1.09, "PBEsol": 0.94, "HSE06": 0.94, "DD-PBE0": 1.05}, "methods_spread_percent_of_r²SCAN's": 15, "methods_agree_on_the_cells'_order": false, "rates": {"about": "log₁₀ of the rate a second of such a move, from each method's mean barrier, with an assumed prefactor of 10¹³ a second, no field, and the film and the charge unchanged. An error of 0.2 eV is 1.5 powers of ten at 400 °C.", "100 °C": {"r²SCAN": -0.9, "r²SCAN+rVV10": -1.7, "PBEsol": 0.3, "HSE06": 0.3, "DD-PBE0": -1.2, "r²SCAN's_slowest_and_fastest_cells": [-1.5, -0.4]}, "400 °C": {"r²SCAN": 5.3, "r²SCAN+rVV10": 4.8, "PBEsol": 6.0, "HSE06": 6.0, "DD-PBE0": 5.1, "r²SCAN's_slowest_and_fastest_cells": [4.9, 5.6]}}, "by_cell": {"cell 1": {"search": "281 pulls and 15 bands met 177 sites and 34 converged saddles, in 14,739 force calls, of which the last 4,461 gained little or nothing.", "barrier_eV": {"r²SCAN": 0.99, "r²SCAN+rVV10": 1.0, "PBEsol": 0.87, "HSE06": 1.0, "DD-PBE0": 1.12}, "r²SCAN": {"lowest_site": {"film's_bonds_changed": "none", "neighbours_Å": "O 1.98, O 2.01, O 2.09, O 2.40", "guest's_Bader_charge_e": 0.75, "cell's_moment_μB": 1.0, "guest's_Hirshfeld_moment_μB": 0.94, "highest_filled_level": {"over_the_film's_valence_edge_eV": 1.98, "share_on_the_guest": 0.91}, "lowest_empty_level": {"over_the_film's_valence_edge_eV": 4.06, "share_on_the_guest": 0.82}, "film's_strain_energy_eV": 0.59, "atoms_within_3.6_Å_of_the_guest_xyz": "O 0.79 1.41 -1.15; O -1.26 -1.40 0.70; O 1.51 0.03 1.45; O -1.02 -1.16 -1.83; Si -2.07 -1.76 -0.72; Si 2.05 0.65 -1.93; H -1.92 2.28 0.19; Si 2.85 -0.63 0.72; Si 0.37 -1.78 -2.46; O 2.98 0.05 -0.74; Si -0.01 2.88 -1.23; O 1.38 -0.56 -2.80; Si 0.97 0.06 3.02; O 0.96 -2.76 -1.32; Si -1.13 -2.04 2.22; O -0.24 -1.00 3.09; C -1.78 2.61 -0.85; H -2.23 1.87 -1.51; O 2.68 -2.23 0.60; O -3.39 -0.84 -0.81"}, "highest_top": {"distance_from_the_lowest_site_Å": 9.4, "film's_bonds_changed_since_then": "none", "neighbours_Å": "H 1.65, O 1.93", "guest's_Bader_charge_e": 0.74, "cell's_moment_μB": 1.0, "guest's_Hirshfeld_moment_μB": 0.97, "highest_filled_level": {"over_the_film's_valence_edge_eV": 0.83, "share_on_the_guest": 0.83}, "lowest_empty_level": {"over_the_film's_valence_edge_eV": 2.24, "share_on_the_guest": 0.87}, "film's_strain_energy_eV": 0.95, "atoms_within_3.6_Å_of_the_guest_xyz": "H 1.62 0.01 0.29; O -1.41 -1.32 -0.07; C 1.74 1.15 0.19; O -0.59 0.20 -2.50; Si 0.59 2.63 -0.05; O -2.49 0.90 -0.90; H 2.46 1.24 -0.62; O -1.50 0.88 2.24; O -0.40 2.51 -1.32; H 2.25 1.39 1.13; Si -1.46 1.50 -2.00; H 1.48 -2.40 0.96; Si -2.91 -0.57 -0.31; H 1.31 -2.57 -0.81; Si -0.87 -2.86 0.33; C 0.96 -2.93 0.16; O -0.30 2.98 1.26; Si -0.74 2.27 2.64; H 2.28 -0.87 -2.64"}, "hops": [{"top_eV": 0.69, "top_is": "the highest point of a pull or a band, as no saddle converged", "neighbours_at_the_top_Å": "H 1.79, H 1.88, O 2.02, O 2.41, O 2.45", "next_site_eV": 0.29, "neighbours_there_Å": "H 1.79, O 2.05, H 2.06, O 2.16, O 2.36", "guest_moves_Å": 3.2, "film's_largest_move_Å": 2.6, "lesser_sites_passed": 3}, {"top_eV": 0.5, "neighbours_at_the_top_Å": "H 1.76, H 1.91, O 2.00, O 2.13", "next_site_eV": 0.31, "neighbours_there_Å": "H 1.80, H 1.89, O 2.06, O 2.15, O 2.26", "guest_moves_Å": 0.4, "film's_largest_move_Å": 2.3}, {"top_eV": 0.51, "neighbours_at_the_top_Å": "H 1.73, H 1.98, O 2.04, O 2.06", "next_site_eV": 0.34, "neighbours_there_Å": "H 1.85, O 2.07, O 2.11, O 2.13", "guest_moves_Å": 1.4, "film's_largest_move_Å": 1.6, "lesser_sites_passed": 1}, {"top_eV": 0.63, "top_is": "the highest point of a pull or a band, as no saddle converged", "neighbours_at_the_top_Å": "O 1.97, O 2.02, O 2.32", "next_site_eV": 0.34, "neighbours_there_Å": "O 1.97, O 2.06, O 2.10", "guest_moves_Å": 0.3, "film's_largest_move_Å": 0.7}, {"top_eV": 0.76, "neighbours_at_the_top_Å": "H 1.73, O 2.03, O 2.14", "next_site_eV": 0.41, "neighbours_there_Å": "O 2.05, O 2.08, O 2.15, O 2.23", "guest_moves_Å": 3.4, "film's_largest_move_Å": 0.9, "lesser_sites_passed": 4}, {"top_eV": 0.99, "neighbours_at_the_top_Å": "H 1.65, O 1.93", "next_site_eV": 0.63, "neighbours_there_Å": "H 1.84, H 1.88, O 1.98, O 2.10", "guest_moves_Å": 4.6, "film's_largest_move_Å": 2.3, "lesser_sites_passed": 4}], "film's_bonds_changed_at_the_end": "none", "lasting_change_in_the_film_eV": 0.0}}, "cell 2": {"search": "206 pulls and 4 bands met 136 sites and 19 converged saddles, in 9,040 force calls, of which the last 4,047 gained little or nothing.", "barrier_eV": {"r²SCAN": 1.02, "r²SCAN+rVV10": 1.11, "PBEsol": 0.88, "HSE06": 0.85, "DD-PBE0": 0.98}, "r²SCAN": {"lowest_site": {"film's_bonds_changed": "none", "neighbours_Å": "O 2.07, O 2.09, O 2.15, O 2.17", "guest's_Bader_charge_e": 0.76, "cell's_moment_μB": 1.0, "guest's_Hirshfeld_moment_μB": 0.95, "highest_filled_level": {"over_the_film's_valence_edge_eV": 2.2, "share_on_the_guest": 0.91}, "lowest_empty_level": {"over_the_film's_valence_edge_eV": 4.32, "share_on_the_guest": 0.86}, "film's_strain_energy_eV": 0.83, "atoms_within_3.6_Å_of_the_guest_xyz": "O 1.79 0.54 -0.89; O -1.34 -1.21 1.06; O -0.79 -0.57 -1.91; O 0.26 1.44 1.60; Si -1.12 0.93 -2.51; Si -0.28 -2.04 2.06; Si 1.46 2.00 -1.59; O 0.55 -0.84 2.81; O -2.03 1.68 -1.43; O 0.96 2.98 -0.42; Si 0.13 0.70 3.09; O 0.28 1.73 -2.67; O 0.69 -2.91 1.11; O 0.42 -2.82 -1.55; O 2.62 -1.89 -0.40; Si 0.77 2.98 1.19; Si 3.07 -0.52 -1.13; Si -0.68 -2.12 -2.51; Si -2.97 -1.33 0.81; Si 1.45 -3.02 -0.32; O -3.43 -0.04 -0.01"}, "highest_top": {"distance_from_the_lowest_site_Å": 10.3, "film's_bonds_changed_since_then": "none", "neighbours_Å": "H 1.83, H 1.84, H 1.86, O 2.05, O 2.35", "guest's_Bader_charge_e": 0.72, "cell's_moment_μB": 1.0, "guest's_Hirshfeld_moment_μB": 0.94, "highest_filled_level": {"over_the_film's_valence_edge_eV": 1.23, "share_on_the_guest": 0.85}, "lowest_empty_level": {"over_the_film's_valence_edge_eV": 2.6, "share_on_the_guest": 0.85}, "film's_strain_energy_eV": 0.73, "atoms_within_3.6_Å_of_the_guest_xyz": "H -1.23 -1.28 -0.44; H 1.23 -0.18 1.36; H 0.48 -1.26 -1.29; O 0.66 1.63 -1.05; C -0.43 -1.84 -0.99; O -1.51 1.78 0.19; C 1.72 0.84 1.41; Si 2.08 1.72 -0.19; Si -0.85 2.28 -1.22; H -0.10 -2.70 -0.40; H 1.14 1.46 2.10; O -1.55 1.53 -2.44; H 2.67 0.58 1.90; O 3.19 0.93 -1.04"}, "hops": [{"top_eV": 0.74, "neighbours_at_the_top_Å": "H 1.76, O 2.02, O 2.02", "next_site_eV": 0.02, "neighbours_there_Å": "O 2.01, O 2.03, O 2.19, O 2.44", "guest_moves_Å": 4.1, "film's_largest_move_Å": 1.1, "lesser_sites_passed": 4}, {"top_eV": 0.64, "neighbours_at_the_top_Å": "O 1.93, O 1.96", "next_site_eV": 0.27, "neighbours_there_Å": "H 1.65, O 2.01, H 2.05, O 2.10", "guest_moves_Å": 2.7, "film's_largest_move_Å": 1.1, "lesser_sites_passed": 2}, {"top_eV": 0.72, "neighbours_at_the_top_Å": "H 1.71, H 1.83, H 1.96, O 1.97", "next_site_eV": 0.49, "neighbours_there_Å": "H 1.77, O 2.00, O 2.09, H 2.13", "guest_moves_Å": 2.4, "film's_largest_move_Å": 1.2}, {"top_eV": 0.74, "top_is": "the highest point of a pull or a band, as no saddle converged", "neighbours_at_the_top_Å": "H 1.98, H 2.01, O 2.05, O 2.20", "next_site_eV": 0.16, "neighbours_there_Å": "O 2.07, O 2.07, O 2.23, O 2.24", "guest_moves_Å": 3.2, "film's_largest_move_Å": 1.6, "lesser_sites_passed": 3}, {"top_eV": 0.95, "neighbours_at_the_top_Å": "H 1.68, O 2.00, O 2.15", "next_site_eV": 0.57, "neighbours_there_Å": "H 1.85, H 1.86, O 2.04, O 2.05", "guest_moves_Å": 3.3, "film's_largest_move_Å": 1.7, "lesser_sites_passed": 3}, {"top_eV": 1.02, "neighbours_at_the_top_Å": "H 1.83, H 1.84, H 1.86, O 2.05, O 2.35", "next_site_eV": 0.88, "neighbours_there_Å": "H 1.77, H 1.87, O 2.04, O 2.06", "guest_moves_Å": 1.1, "film's_largest_move_Å": 1.4, "lesser_sites_passed": 1}], "film's_bonds_changed_at_the_end": "none", "lasting_change_in_the_film_eV": 0.0}}, "cell 3": {"search": "147 pulls and 10 bands met 122 sites and 14 converged saddles, in 7,362 force calls, of which the last 4,565 gained little or nothing.", "barrier_eV": {"r²SCAN": 1.08, "r²SCAN+rVV10": 1.15, "PBEsol": 1.07, "HSE06": 0.96, "DD-PBE0": 1.05}, "r²SCAN": {"lowest_site": {"film's_bonds_changed": "none", "neighbours_Å": "O 2.03, O 2.04, O 2.09, O 2.14", "guest's_Bader_charge_e": 0.74, "cell's_moment_μB": 1.0, "guest's_Hirshfeld_moment_μB": 0.93, "highest_filled_level": {"over_the_film's_valence_edge_eV": 2.08, "share_on_the_guest": 0.92}, "lowest_empty_level": {"over_the_film's_valence_edge_eV": 4.32, "share_on_the_guest": 0.84}, "film's_strain_energy_eV": 0.76, "atoms_within_3.6_Å_of_the_guest_xyz": "O -1.24 -0.74 1.42; O 1.82 -0.12 0.92; O -1.04 0.42 -1.77; O 1.34 1.09 -1.26; Si 0.42 0.61 -2.54; Si 2.57 0.87 -0.19; Si -2.37 0.48 1.49; O -1.51 1.82 1.84; O -2.96 0.63 -0.01; Si -2.50 1.18 -1.47; Si -0.80 -2.11 2.25; O 0.81 -2.15 2.22; Si 2.10 -1.17 2.18; H 0.80 -1.81 -2.67; C 1.05 -0.94 -3.29"}, "highest_top": {"distance_from_the_lowest_site_Å": 6.8, "film's_bonds_changed_since_then": "none", "neighbours_Å": "H 1.83, H 2.02, H 2.04", "guest's_Bader_charge_e": 0.71, "cell's_moment_μB": 1.0, "guest's_Hirshfeld_moment_μB": 0.98, "highest_filled_level": {"over_the_film's_valence_edge_eV": 0.69, "share_on_the_guest": 0.9}, "lowest_empty_level": {"over_the_film's_valence_edge_eV": 2.1, "share_on_the_guest": 0.89}, "film's_strain_energy_eV": 0.75, "atoms_within_3.6_Å_of_the_guest_xyz": "H -0.43 -1.10 -1.40; H 0.59 -0.66 1.81; H 1.93 -0.08 0.67; C 1.42 0.05 1.65; C -0.37 -0.28 -2.15; H 0.59 0.24 -2.19; H 1.13 1.09 1.83; H -1.21 0.43 -2.10; O -2.55 1.07 0.60; H -0.36 -3.06 -0.08; O 2.26 -1.81 -1.22; H 2.54 1.30 -1.46"}, "hops": [{"top_eV": 0.63, "neighbours_at_the_top_Å": "H 1.73, O 2.06, O 2.09", "next_site_eV": 0.24, "neighbours_there_Å": "H 1.80, O 2.08, O 2.08, O 2.16", "guest_moves_Å": 2.6, "film's_largest_move_Å": 1.0, "lesser_sites_passed": 4}, {"top_eV": 0.9, "neighbours_at_the_top_Å": "H 1.75, H 1.89, O 1.98, O 2.46", "next_site_eV": 0.58, "neighbours_there_Å": "H 1.74, O 2.04, O 2.07, H 2.14", "guest_moves_Å": 3.1, "film's_largest_move_Å": 1.7, "lesser_sites_passed": 2}, {"top_eV": 1.08, "neighbours_at_the_top_Å": "H 1.83, H 2.02, H 2.04", "next_site_eV": 0.44, "neighbours_there_Å": "H 1.82, H 1.89, H 1.93, H 2.00, O 2.03", "guest_moves_Å": 3.7, "film's_largest_move_Å": 1.3, "lesser_sites_passed": 3}, {"top_eV": 0.75, "neighbours_at_the_top_Å": "H 1.84, H 1.91, O 1.95, H 2.03", "next_site_eV": 0.36, "neighbours_there_Å": "H 1.71, O 1.94, O 2.03", "guest_moves_Å": 1.6, "film's_largest_move_Å": 1.8}, {"top_eV": 0.92, "neighbours_at_the_top_Å": "H 1.75, H 1.83, H 1.86, O 2.08", "next_site_eV": 0.39, "neighbours_there_Å": "H 1.78, H 1.80, O 2.00, O 2.04", "guest_moves_Å": 2.6, "film's_largest_move_Å": 2.9, "lesser_sites_passed": 2}, {"top_eV": 0.81, "top_is": "the highest point of a pull or a band, as no saddle converged", "neighbours_at_the_top_Å": "H 1.75, H 1.78, O 1.90", "next_site_eV": 0.32, "neighbours_there_Å": "H 1.84, H 1.99, O 2.05, O 2.10, O 2.18", "guest_moves_Å": 2.0, "film's_largest_move_Å": 1.7}], "film's_bonds_changed_at_the_end": "none", "lasting_change_in_the_film_eV": 0.0}}}, "run_times": ["further relaxations at one charge, in r²SCAN at the searches' cutoff, in our DFT code, 3 runs (145 atoms): 155 to 177 s each on one H100.", "a stretch of the search for hops, in r²SCAN at the searches' cutoff, in our DFT code, 3 runs (145 atoms): 2,164 to 4,233 s each on one H100.", "bands that could complete a lower chain, in r²SCAN at the searches' cutoff, in our DFT code, 2 runs (145 atoms): 170 to 183 s each on one H100.", "single points in r²SCAN, with the search for lower states, in our DFT code, 10 runs (144 to 145 atoms): 58 to 1,081 s each on 8 vCPUs (AMD EPYC, AMD EPYC 9755, Intel Xeon).", "single points in r²SCAN, then r²SCAN+rVV10, then PBEsol, with the search for lower states, in our DFT code, 8 runs (145 atoms): 234 to 457 s each on 8 vCPUs (AMD EPYC 9755, Intel Xeon).", "single points in HSE06, then DD-PBE0, with the search for lower states, in our DFT code, 7 runs (145 atoms): 1,161 to 4,128 s each on 16 vCPUs (AMD EPYC 9755, Intel Xeon).", "single points in HSE06, then DD-PBE0, with the search for lower states, in our DFT code (145 atoms): 39 s on one H100.", "relaxations of the film with the guest taken out, in r²SCAN at the searches' cutoff, in our DFT code, 3 runs (144 atoms): 228 to 295 s each on 4 vCPUs (AMD EPYC 9755)."]}